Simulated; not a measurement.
{"formula": "MgAgP", "space_group": "F-43m", "property": "infrared spectrum", "method": {"name": "r²SCAN, from the harmonic vibrations at Γ and the Born charges", "program": "dft", "known_error": "In our tests of r²SCAN on 200 measured infrared and Raman lines of 41 crystals, half of the frequencies were within 1.6% and nine in ten within 7%, soft ones worst, but no intensity was compared with a measurement."}, "notes": ["By symmetry, the optical modes are 2T2, seen in both Raman and infrared spectra.", "Only a few kinds of bond are examined in naming a mode's motion, so it may also stretch others.", "The lines are at their harmonic, transverse frequencies. Stability away from Γ wasn't calculated. Intensities are areas, averaged over directions and for a mole of the formula as it's written. A relative one has the largest as 100. Only the main shares of the kinetic energy are given."], "caution": "The crystal's structure or ground state is in some doubt; see the notes after the results.", "structure": {"cell": {"a": 6.103}, "sites": [["Mg", "4a", 0, 0, 0], ["Ag", "4b", 0.5, 0.5, 0.5], ["P", "4c", 0.25, 0.25, 0.25]], "relaxed_in": "r²SCAN", "starting_structure": "a calculated one from the Alexandria database"}, "values": {"infrared_active_lines": 2, "strongest_line_cm-1": 266, "its_intensity_km_per_mol": 1419, "total_intensity_km_per_mol": 1549, "highest_polar_longitudinal_frequency_cm-1": 328, "lines": [{"frequency_cm-1": 124, "symmetry": "T2", "relative_intensity": 9, "raman_active": true, "kinetic_energy": "P 39%, Ag 34%, Mg 27%", "motion": "stretches Ag–P"}, {"frequency_cm-1": 266, "symmetry": "T2", "relative_intensity": 100, "raman_active": true, "kinetic_energy": "Mg 58%, P 42%", "motion": "stretches Mg–P"}]}, "ground_state": {"method": "r²SCAN", "program": "dft", "energy_above_hull_meV_per_atom": 73, "magnetic_order": "none"}, "notes_on_the_results": {"notes": ["The Born charges, as means over directions and each element's atoms, are 2.09 for Mg, 1.15 for Ag and −3.24 for P. A flat surface's strongest phonon polariton, at which the permittivity is −1, lies at 324 cm⁻¹.", "The remaining notes are on the crystal's structure and ground state.", "In r²SCAN, a gap as narrow as this crystal's is often half the real one, or less."]}, "run_times": {"this_property": ["r²SCAN DFPT Γ-point phonons, permittivity and Born charges with their ground state (3 atoms, 9×9×9 k-mesh, further k-points of its own for the field's response): 29 s on 4 vCPUs (Intel Xeon)."]}}